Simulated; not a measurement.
{"formula": "Sr3(PO4)2", "space_group": "R-3m", "property": "the elastic constants, and the bulk, shear and Young's moduli", "method": {"name": "small strains, starting from the crystal as relaxed in vdW-DF-cx", "program": "VASP 6.6.1", "run_in": "vdW-DF-cx", "as_run": ["VASP strained the relaxed crystal, in vdW-DF-cx."], "in_general": "The cell is strained slightly along each independent direction, its atoms are relaxed, and the elastic constants are read from the stresses, in the ground state's own method and magnetic order. The moduli are Hill's means for a dense polycrystal at 0 K. They say how a perfect crystal gives at first, and nothing of when it yields or breaks. Our DFT code, VASP or ABINIT gives the forces and stresses, and our own scripts fit the constants to them. Outside our DFT code they also relax the atoms, and they correct VASP's stress for its cutoff."}, "notes": ["VASP strained the relaxed crystal, in vdW-DF-cx."], "structure": {"cell": {"a": 5.372, "c": 19.785}, "sites": [["Sr", "3a", 0, 0, 0], ["Sr", "6c", 0, 0, 0.2064], ["P", "6c", 0, 0, 0.4069], ["O", "6c", 0, 0, 0.3289], ["O", "18h", 0.1575, 0.8425, 0.5664]], "relaxed_in": "vdW-DF-cx", "starting_structure": "a measured one from the Crystallography Open Database"}, "values": {"bulk_modulus_in_GPa": 95, "shear_modulus_in_GPa": 51, "Young's_modulus_in_GPa": 129}, "notes_on_the_results": {"notes": ["Elastic constants in GPa (atoms relaxed under strains of about 1%, x along a and y in the plane of a and b): C₁₁ = 158, C₁₂ = 62.1, C₁₃ = 54.3, C₃₃ = 204, C₄₄ = 48.2, C₁₄ = −9.5.", "A polycrystal, by Hill's mean: bulk modulus 95.3 GPa, shear modulus 50.8 GPa, Young's modulus 129 GPa, Poisson's ratio 0.27."]}, "run_times": {"this_calculation": ["The learned potential PET-OMat, finite-difference Hessian to precondition DFT's relaxation, 5 runs (13 atoms): 8 to 12 s each on 4 vCPUs (AMD EPYC), summing to 55 s.", "VASP, vdW-DF-cx relaxation in a fixed cell for the elastic constants, 5 runs (13 atoms, 128 k-points): from 95 s (2 steps) to 8.1 min (5 steps) on 16 vCPUs, summing to 26 min.", "Together these used 7.1 vCPU-hours."]}}